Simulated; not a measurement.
{"material": "amorphous Fe₅₅Co₂₂B₁₃Mo₁₀", "nominal_atomic_percent": {"B": 13.0, "Co": 22.0, "Fe": 55.0, "Mo": 10.0}, "how_its_cells_were_made": "The learned potential PET-OMat-S 1.0 cooled 4 melts of about 100 atoms (starting temperature 2900 to 3400 K) at 80 to 93 K/ps, with its pressure corrected to DFT's, to 45% of their starting temperature, and then to 300 K in a few ps. VASP, in r²SCAN at one k-point, with collinear spin from a ferromagnetic start, then relaxed each glass's atoms and volume at 0 K. So fast a quench leaves more disorder than a real glass has, and the composition may really crystallise or unmix.", "cell": "Number 2 of 4. One cell's values scatter about the glass's.", "atoms_in_the_cell": {"B": 13, "Co": 23, "Fe": 56, "Mo": 10}, "structure": {"method": "A learned potential's quench, relaxed in r²SCAN by VASP.", "cubic_cell_side_angstrom": 10.503, "positions_angstrom": {"B": [[1.18, 9.59, 4.58], [8.31, 2.95, 8.96], [1.0, 9.4, 7.66], [1.36, 4.15, 1.37], [8.05, 5.3, 4.65], [5.19, 2.45, 10.03], [7.59, 6.21, 6.4], [7.26, 2.31, 5.3], [7.87, 9.48, 5.16], [5.33, 3.59, 7.14], [4.67, 1.24, 4.53], [4.16, 2.78, 0.84], [7.89, 8.48, 1.79]], "Co": [[6.18, 3.21, 1.1], [5.51, 10.49, 8.04], [9.73, 9.72, 3.93], [6.35, 0.35, 5.45], [0.48, 7.25, 7.32], [2.39, 3.32, 10.3], [3.6, 1.1, 10.21], [4.34, 8.33, 7.79], [6.42, 8.32, 8.92], [9.27, 1.15, 9.48], [3.0, 7.83, 1.12], [10.14, 6.37, 9.37], [6.75, 6.21, 9.56], [0.97, 0.7, 2.84], [8.47, 4.97, 8.23], [4.3, 9.38, 10.03], [4.47, 4.58, 9.97], [1.91, 0.19, 6.19], [4.49, 2.38, 2.87], [3.05, 6.25, 7.88], [5.15, 10.31, 3.24], [3.59, 4.6, 1.73], [6.86, 1.54, 9.5]], "Fe": [[8.66, 0.88, 5.5], [1.9, 6.04, 5.62], [0.89, 3.95, 5.38], [2.98, 10.48, 8.2], [9.65, 7.67, 2.58], [7.27, 4.14, 6.3], [3.4, 10.15, 1.69], [8.09, 1.69, 1.06], [1.28, 1.65, 9.22], [6.51, 8.27, 6.47], [1.41, 10.24, 0.29], [9.67, 5.58, 6.26], [1.79, 2.38, 7.04], [2.89, 0.19, 4.06], [4.21, 7.0, 5.7], [6.08, 4.36, 3.22], [10.42, 0.66, 7.47], [1.24, 8.95, 2.51], [8.41, 7.46, 7.89], [9.01, 3.34, 4.79], [7.9, 10.18, 7.61], [0.08, 1.95, 1.01], [3.44, 4.27, 6.49], [6.38, 3.8, 8.91], [0.38, 1.5, 5.03], [2.73, 2.49, 4.61], [4.39, 9.65, 5.79], [4.71, 6.55, 2.87], [8.47, 7.26, 0.26], [9.98, 5.53, 3.86], [2.29, 8.41, 6.33], [9.24, 1.49, 3.1], [4.16, 1.52, 6.52], [8.46, 3.88, 2.49], [10.04, 5.48, 1.36], [9.7, 2.92, 7.21], [3.59, 4.77, 4.11], [2.4, 2.17, 1.84], [0.55, 3.32, 3.1], [0.5, 7.77, 0.61], [5.64, 0.82, 1.11], [4.41, 6.94, 9.87], [7.57, 6.44, 2.74], [0.51, 7.62, 4.63], [6.07, 8.35, 4.1], [5.34, 3.15, 5.13], [7.56, 10.11, 2.98], [9.58, 9.91, 1.33], [6.82, 1.91, 3.33], [6.14, 6.03, 4.9], [3.81, 2.77, 8.46], [6.01, 5.58, 1.09], [6.69, 1.97, 7.25], [8.45, 7.48, 4.87], [9.82, 9.12, 6.24], [8.09, 4.56, 0.17]], "Mo": [[7.42, 9.82, 10.47], [1.16, 4.65, 7.95], [3.17, 8.16, 3.82], [1.69, 6.2, 2.68], [1.94, 5.74, 10.4], [2.11, 8.17, 9.16], [5.58, 5.83, 7.49], [5.74, 8.35, 1.39], [10.3, 3.76, 9.87], [9.92, 9.12, 9.14]]}}, "density": {"method": "The volume that VASP's r²SCAN gave after the learned potential's quench.", "known_error": "Against 31 measured amorphous metals it was 3% high on average, and its root-mean-square error in a change was 9%.", "g_per_cm3": 8.0}}